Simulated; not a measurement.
{"formula": "Y6MgZn5", "space_group": "Immm", "property": "optical response and colour of a metal", "method": {"name": "r²SCAN", "program": "dft", "known_error": "In our tests on 21 metals, its reflectance near 633 nm missed the measured one by 4 percentage points in the median, but by 19 to 28 in copper, TiN and AuAl₂, and in an earlier test by 38 in VN."}, "notes": ["The spectrum is that of independent particles, without local fields or spin–orbit coupling. The free electrons' damping isn't calculated, but taken as 0.1 eV. The transitions between bands are smeared by 0.1 eV, and their lifetimes, which would smooth peaks and dips, are left out.", "A reflectance is a flat surface's at normal incidence, and the colour is that of its mirror reflection in daylight. They and ε are means over polarisations. The film is free-standing and has that mean ε, and the sunlight is AM1.5G. The sphere is far smaller than the wavelength, and a value for a range is a mean over photon energy.", "The lowest plasmon is taken as the first energy at which ε₁ rises through zero with an ε₂ under 2, or under 5 if that zero is sharp. The strongest peak of energy loss can lie far higher. Over 8 eV ε₁ often grazes zero, so the plasmon can be many eV wide, and another zero could have counted. Its energy hasn't been tested against measurement."], "structure": {"cell": {"a": 5.085, "b": 7.204, "c": 15.288}, "sites": [["Y", "4g", 0, 0.2627, 0], ["Y", "8l", 0, 0.2442, 0.3286], ["Mg", "2b", 0, 0.5, 0.5], ["Zn", "2c", 0.5, 0.5, 0], ["Zn", "4i", 0, 0, 0.1558], ["Zn", "4j", 0.5, 0, 0.3346]], "relaxed_in": "r²SCAN", "starting_structure": "a calculated one from the Alexandria database"}, "values": {"unscreened_plasma_energy_of_free_electrons_eV": 3.16, "least_unscreened_plasma_energy_over_polarisations_eV": 3.02, "polarisation_of_plasmon_and_onset": "none, as they are those of the mean ε", "lowest_plasmon_eV": 12.51, "interband_onset_eV": null, "reflectance_percent": {"450 nm": 50, "550 nm": 49, "633 nm": 51, "650 nm": 51}, "permittivity_at_633_nm": {"ε1": 1.3, "ε2": 18}, "interband_ε2": {"0.5 eV": 21, "0.75 eV": 14, "1 eV": 15, "1.25 eV": 18, "1.5 eV": 20, "2 eV": 18, "3 eV": 13, "5 eV": 4.3}, "colour_CIELAB": {"L*": 76, "a*": 1, "b*": 0, "C*": 1}, "sunlight_absorbed_by_an_opaque_piece_percent": 48, "daylight_through_a_10_nm_film_percent": 27, "width_of_hyperbolic_range_eV": 0.0, "absorption_of_a_small_sphere_in_water_um2_per_um3": {"400 to 700 nm": 16, "700 to 1350 nm": 6.5}, "mean_interband_ε2_from_800_to_2500_nm": 17}, "ground_state": {"method": "r²SCAN", "program": "dft", "energy_above_hull_meV_per_atom": 9, "magnetic_order": "none"}, "notes_on_the_results": {"notes": ["The free electrons' plasma energy is 3.16 eV (3.0 along a, 3.2 along b and 3.2 along c). The mean ε₁ first rises through zero at 0.95 eV, but with an ε₂ of 16 that is too damped to count as a plasmon. The lowest zero that is sharp, or has little loss, is the plasmon at 12.51 eV.", "Up to 8 eV, the mean ε₂ of the transitions between bands has local peaks of 20 at 1.5 eV and 6.1 at 6.4 eV. It is already over 1 at 0.3 eV, the lowest energy that is looked at, so no onset is given. A clear window, in which it stays under 1 just above the plasmon, is looked for only where the plasmon lies under 5 eV.", "Between 0.5 and 5 eV, a small sphere of it in water absorbs with its most prominent peak at 4.90 eV, where its cross-section for each volume is 112 μm² per μm³ and ε is −2.6 + 4.4i for the polarisation that absorbs most. The sphere's plasmon needs ε₁ near −3.5 and a small ε₂.", "From 2.46 eV to 2.58 eV, ε₁ is negative for one polarisation and positive for another. But to count as hyperbolic it has to be larger in size than ε₂ in both, and no such range is 0.05 eV wide. Within that stretch it comes nearest at 2.51 eV, where ε is 0.56 + 16i along a, −0.68 + 16i along b and 0.17 + 16i along c."]}, "run_times": {"this_property": ["r²SCAN single point with independent-particle optics (12 atoms, 240 k-points, 120-point k-mesh for the optics, 178 bands, k·p interpolation between the k-points): 2.0 min on 4 vCPUs (AMD EPYC)."]}}